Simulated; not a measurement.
{"material": "amorphous SiO₂/largely crystalline HfO₂ with an oxide layer of 75% Eu and 25% U", "family": "dipole layers between amorphous silica and largely crystalline hafnia", "design": {"dopant": "Eu", "codopant": "U", "share": 25}, "added_cations_1e14_per_cm2": {"Eu": 5.44, "U": 1.81}, "method": "Learned potentials made this structure. NEP89 quenched the two films, and PET-MAD relaxed them, and then, with every mass set to 25 u, melted the middle of the stack at 5000 K, held it at 3200 K for 4.5 ps, cooled it to 1400 K in 9 ps and then to 100 K, and relaxed it. r²SCAN in VASP at 420 eV (PAW, Γ point, dipole correction) then relaxed it for up to 12 steps, towards 0.12 eV/Å. Atoms tagged 0 stayed where the potentials put them, and those tagged 2 moved as one body. A threshold shift is the vacuum step of a blank, which is the same stack with a layer of HfO₂, less this stack's. The learned potential is poor for open 4f shells, so it melted Y in place of Eu, and only the DFT relaxation tells the two apart. There Eu is trivalent, with its 4f electrons held in the core, so their levels are left out of the gap. Our DFT code has no PAW file of Eu, Gd or Yb with 4f in the core, so VASP calculated these cells. The undoped ones are our DFT code's.", "check_against_measurements": "This method missed its check: for six elements, differences between mean shifts were 0.32 V off, where 0.25 was allowed and predicting no change gives 0.44. That supports a large change's direction, and not its size. The other quantities are unchecked. No measured shift was compared for Eu. No measured shift was compared for U.", "limits": "There is no silicon channel, gate metal or fixed charge, and the layer was put at the interface by hand. The potentials have no explicit long-range electrostatics. PET-MAD's energies favour large dipoles more than r²SCAN's do, so it probably exaggerates differences between layers. The slab's free faces can set its gap. The melt's height is fixed by an assumed volume for each oxide, which the added thickness mostly repeats.", "note": "This is one small glass. Its step scatters from glass to glass by 0.6 to 1.2 V, depending on the layer, so only the mean of many is a prediction. A state's shares are of its weight inside VASP's PAW spheres, and another division would give other shares.", "zero_of_the_shifts": "The blank only adds HfO₂ to HfO₂, which should shift nothing, yet its vacuum step lies 0.26 ± 0.05 V from that of the stack with no layer, for an unknown cause. So the zero of these shifts is unsure by about that much, and those from the blank were mostly more negative than the measured ones.", "threshold_shift_of_all_cells_V": {"mean": -0.337, "standard_error": 0.071, "cells": 123, "mean_from_the_stack_with_no_layer": -0.099}, "r2SCAN": {"vacuum_step_hafnia_less_silica_eV": -1.395, "slab_gap_eV": 1.561, "highest_filled_state_shares": {"O": 0.88, "Si": 0.0, "Hf": 0.03, "Eu": 0.09, "U": 0.0}, "lowest_empty_state_shares": {"O": 0.04, "Si": 0.0, "Hf": 0.0, "Eu": 0.0, "U": 0.96}, "threshold_shift_V": -0.462, "largest_force_left_eV_per_angstrom": 0.084, "dopants": {"Eu": {"effective_coordination_number": 5.4, "oxygen_bond_angstrom": 2.308, "share_of_its_oxygens_on_Si": 0.41, "share_of_its_oxygens_on_Hf": 0.41}, "U": {"effective_coordination_number": 4.71, "oxygen_bond_angstrom": 2.04, "share_of_its_oxygens_on_Si": 0.4, "share_of_its_oxygens_on_Hf": 0.2}}, "Si_O_Si_bridges": 42, "oxygens_on_one_Si": 12, "O_O_bonds": 0}, "structure_from_the_learned_potentials": {"cell_angstrom": [10.5, 10.5, 30.0], "elements": "O O Si O Si O O O O O Si Si O O O O O O O Si O O Si O O O O O Si O O O O Si O Si O Si O O Si O O O Si O O O Si O Si Si Si Si Si O O O O O O O O O Si Si Si Si O Si O Si Hf O O O Hf Hf O O O O O O Hf Hf O O O O O O O O O O O O O O O Hf Hf O O Hf Hf O O Hf Hf O O O Hf O O Hf Hf Hf O Hf O O O O O Hf O O Hf Hf O Hf O O O O Hf Hf O O Hf Hf Eu O O O U Eu O O O Eu Eu O O O O O O O Eu O U O Eu", "tags": "00010011011110000011101100110101000001010110010010111111110011111000000011221221212122212111122122222211211112222122112211212112221121111212111211111111111111111111111", "positions_angstrom": [[3.497, 2.172, 6.558], [4.709, 10.22, 8.885], [0.591, 2.062, 8.92], [7.433, 2.567, 9.531], [2.102, 1.363, 6.568], [1.678, 7.81, 5.46], [0.705, 1.861, 10.523], [5.64, 3.768, 10.912], [9.574, 1.588, 8.576], [8.786, 0.73, 10.842], [6.074, 3.373, 9.425], [0.618, 6.327, 12.153], [6.248, 6.177, 12.073], [1.025, 2.388, 5.903], [9.637, 4.157, 6.651], [4.038, 8.484, 6.112], [7.383, 0.137, 8.527], [5.687, 0.768, 6.718], [4.846, 8.397, 10.791], [5.142, 5.091, 11.652], [0.177, 6.082, 10.557], [10.448, 8.305, 9.193], [4.615, 10.046, 10.55], [0.129, 4.992, 12.953], [1.365, 6.654, 7.841], [8.922, 6.267, 8.272], [8.33, 7.019, 10.752], [2.362, 7.841, 10.122], [2.509, 8.99, 6.218], [0.186, 10.481, 12.482], [2.26, 10.498, 5.693], [3.192, 10.385, 11.138], [4.19, 7.248, 8.489], [8.236, 1.189, 9.395], [9.948, 6.637, 5.926], [6.011, 10.142, 7.86], [7.526, 5.428, 6.231], [3.921, 7.308, 10.063], [5.747, 3.474, 6.633], [5.881, 0.229, 11.385], [4.978, 2.168, 7.173], [3.23, 8.505, 13.944], [1.59, 3.008, 14.008], [4.911, 2.234, 8.816], [9.001, 5.64, 6.78], [7.37, 8.779, 12.272], [5.216, 6.1, 6.593], [1.629, 1.094, 8.117], [0.101, 3.526, 13.582], [0.963, 3.523, 8.28], [6.651, 10.171, 12.729], [9.559, 6.911, 9.674], [5.112, 3.861, 14.422], [2.582, 2.075, 14.912], [7.56, 7.157, 12.207], [4.088, 5.837, 10.691], [4.453, 4.471, 13.02], [3.089, 0.698, 14.293], [6.573, 4.87, 8.686], [2.074, 9.091, 7.771], [7.926, 0.439, 13.452], [3.92, 3.045, 15.258], [9.574, 3.505, 14.839], [6.354, 2.837, 14.4], [10.156, 1.208, 11.618], [6.244, 4.941, 7.079], [4.938, 7.596, 7.121], [1.471, 7.997, 8.766], [6.199, 8.6, 7.393], [1.042, 6.544, 6.242], [1.518, 5.007, 5.958], [0.704, 3.779, 6.678], [4.19, 9.668, 15.219], [2.532, 6.173, 16.15], [6.237, 6.594, 22.724], [9.737, 4.071, 22.535], [6.499, 2.265, 20.558], [7.987, 5.478, 23.017], [7.982, 9.358, 24.47], [3.714, 8.37, 19.344], [6.237, 4.069, 22.533], [9.8, 0.754, 18.556], [2.736, 6.593, 22.726], [10.14, 4.582, 18.166], [4.486, 5.479, 23.016], [0.985, 0.231, 23.002], [7.99, 6.919, 24.537], [7.953, 0.733, 20.95], [9.736, 1.35, 22.716], [5.442, 5.206, 15.208], [7.63, 6.207, 17.946], [4.903, 7.775, 15.913], [6.025, 1.124, 18.994], [4.484, 9.358, 24.474], [4.486, 6.918, 24.54], [0.804, 8.203, 20.094], [6.234, 9.322, 22.521], [4.485, 4.105, 24.486], [9.737, 6.596, 22.715], [4.484, 1.663, 24.531], [9.737, 9.324, 22.519], [6.237, 8.068, 24.107], [3.49, 7.168, 17.494], [4.146, 0.196, 20.816], [2.736, 9.319, 22.52], [6.606, 7.033, 19.529], [9.764, 1.503, 20.331], [4.538, 2.856, 20.787], [2.549, 0.334, 18.954], [0.985, 5.479, 23.015], [9.737, 8.066, 24.102], [0.987, 4.105, 24.487], [0.986, 1.662, 24.533], [8.347, 8.282, 19.669], [2.736, 8.068, 24.107], [2.735, 1.345, 22.715], [0.572, 5.68, 20.843], [9.7, 7.306, 20.724], [9.736, 2.812, 24.114], [6.236, 2.811, 24.113], [8.048, 5.932, 20.678], [2.354, 9.267, 20.442], [7.985, 4.104, 24.489], [7.114, 0.842, 16.33], [2.734, 4.069, 22.531], [4.971, 5.92, 20.834], [5.657, 9.925, 13.952], [4.484, 0.229, 23.001], [0.981, 6.917, 24.537], [6.236, 1.346, 22.718], [4.645, 10.12, 18.688], [2.759, 1.871, 20.406], [7.986, 1.662, 24.535], [1.172, 4.554, 19.33], [1.056, 0.368, 20.97], [2.857, 9.072, 16.917], [6.169, 8.802, 18.5], [0.985, 9.357, 24.473], [8.213, 4.349, 18.429], [7.986, 0.232, 23.001], [8.377, 3.035, 20.007], [2.883, 3.284, 18.938], [4.37, 4.704, 19.472], [2.736, 2.811, 24.111], [1.928, 9.15, 12.402], [2.174, 6.538, 12.494], [0.876, 2.819, 20.409], [2.682, 5.822, 18.914], [1.002, 10.328, 16.877], [9.319, 9.032, 14.066], [0.786, 9.496, 15.085], [8.17, 8.602, 15.952], [5.148, 6.159, 18.215], [8.222, 9.689, 17.826], [3.449, 6.43, 14.322], [9.623, 0.762, 15.762], [6.134, 3.74, 18.944], [7.711, 3.313, 16.822], [4.581, 0.47, 16.87], [9.831, 2.468, 12.606], [10.471, 8.933, 17.548], [1.817, 1.654, 16.311], [6.927, 6.854, 15.815], [8.068, 6.896, 13.726], [8.223, 1.944, 15.118], [10.486, 7.751, 12.637], [5.665, 2.33, 17.128]]}, "structure_after_r2SCAN": {"cell_angstrom": [10.5, 10.5, 30.0], "elements": "O O Si O Si O O O O O Si Si O O O O O O O Si O O Si O O O O O Si O O O O Si O Si O Si O O Si O O O Si O O O Si O Si Si Si Si Si O O O O O O O O O Si Si Si Si O Si O Si Hf O O O Hf Hf O O O O O O Hf Hf O O O O O O O O O O O O O O O Hf Hf O O Hf Hf O O Hf Hf O O O Hf O O Hf Hf Hf O Hf O O O O O Hf O O Hf Hf O Hf O O O O Hf Hf O O Hf Hf Eu O O O U Eu O O O Eu Eu O O O O O O O Eu O U O Eu", "tags": "00010011011110000011101100110101000001010110010010111111110011111000000011221221212122212111122122222211211112222122112211212112221121111212111211111111111111111111111", "positions_angstrom": [[3.497, 2.172, 6.558], [4.709, 10.22, 8.885], [0.591, 2.062, 8.92], [7.43, 2.565, 9.541], [2.102, 1.363, 6.568], [1.678, 7.81, 5.46], [0.67, 1.898, 10.535], [5.645, 3.81, 10.894], [9.574, 1.588, 8.576], [8.76, 0.742, 10.848], [6.075, 3.374, 9.418], [0.532, 6.397, 12.102], [6.218, 6.25, 12.016], [1.025, 2.388, 5.903], [9.637, 4.157, 6.651], [4.038, 8.484, 6.112], [7.383, 0.137, 8.527], [5.687, 0.768, 6.718], [4.783, 8.472, 10.814], [5.13, 5.153, 11.58], [0.106, 6.077, 10.527], [10.448, 8.305, 9.193], [4.573, 10.121, 10.524], [-0.038, 5.128, 12.961], [1.365, 6.654, 7.841], [8.922, 6.267, 8.272], [8.285, 7.114, 10.695], [2.346, 7.879, 10.121], [2.509, 8.99, 6.218], [0.105, 10.665, 12.579], [2.26, 10.498, 5.693], [3.147, 10.529, 11.038], [4.19, 7.248, 8.489], [8.236, 1.189, 9.395], [9.948, 6.637, 5.926], [6.011, 10.142, 7.86], [7.526, 5.428, 6.231], [3.903, 7.362, 10.054], [5.747, 3.474, 6.633], [5.826, 0.327, 11.344], [4.978, 2.168, 7.173], [3.117, 8.568, 13.858], [1.522, 3.074, 13.771], [4.911, 2.234, 8.816], [9.001, 5.64, 6.78], [7.328, 8.881, 12.212], [5.216, 6.1, 6.593], [1.629, 1.094, 8.117], [0.019, 3.637, 13.497], [0.963, 3.523, 8.28], [6.584, 10.26, 12.679], [9.529, 6.942, 9.648], [5.014, 3.908, 14.29], [2.469, 2.11, 14.688], [7.518, 7.253, 12.141], [4.062, 5.883, 10.646], [4.398, 4.56, 12.925], [2.959, 0.719, 14.085], [6.573, 4.87, 8.686], [2.074, 9.091, 7.771], [7.808, 0.581, 13.41], [3.807, 3.056, 15.044], [9.614, 3.544, 14.852], [6.287, 2.925, 14.244], [10.078, 1.322, 11.627], [6.244, 4.941, 7.079], [4.938, 7.596, 7.121], [1.471, 7.997, 8.766], [6.199, 8.6, 7.393], [1.042, 6.544, 6.242], [1.518, 5.007, 5.958], [0.704, 3.779, 6.678], [4.074, 9.742, 15.098], [2.326, 6.326, 16.103], [5.994, 6.808, 22.51], [9.494, 4.285, 22.321], [6.272, 2.449, 20.384], [7.744, 5.692, 22.803], [7.74, 9.572, 24.256], [3.469, 8.554, 19.211], [5.994, 4.283, 22.319], [9.652, 0.978, 18.411], [2.493, 6.807, 22.512], [9.912, 4.819, 18.012], [4.243, 5.693, 22.802], [0.742, 0.445, 22.788], [7.747, 7.133, 24.323], [7.728, 0.924, 20.738], [9.493, 1.564, 22.502], [5.288, 5.164, 15.232], [7.424, 6.404, 17.869], [4.725, 7.861, 15.815], [5.77, 1.304, 18.837], [4.241, 9.572, 24.26], [4.244, 7.132, 24.326], [0.568, 8.403, 20.0], [5.991, 9.536, 22.307], [4.242, 4.319, 24.272], [9.494, 6.81, 22.501], [4.241, 1.877, 24.317], [9.494, 9.538, 22.305], [5.994, 8.282, 23.893], [3.309, 7.332, 17.412], [3.88, 0.398, 20.612], [2.493, 9.533, 22.306], [6.353, 7.212, 19.42], [9.552, 1.725, 20.183], [4.301, 3.043, 20.6], [2.322, 0.526, 18.749], [0.742, 5.693, 22.801], [9.494, 8.28, 23.888], [0.744, 4.319, 24.273], [0.743, 1.876, 24.319], [8.079, 8.448, 19.579], [2.493, 8.282, 23.894], [2.492, 1.559, 22.501], [0.334, 5.85, 20.632], [9.479, 7.45, 20.532], [9.493, 3.026, 23.901], [5.993, 3.025, 23.899], [7.804, 6.062, 20.492], [2.118, 9.472, 20.278], [7.742, 4.318, 24.275], [7.013, 1.054, 16.244], [2.492, 4.283, 22.318], [4.701, 6.092, 20.684], [5.579, 9.939, 13.877], [4.242, 0.443, 22.787], [0.738, 7.131, 24.323], [5.993, 1.56, 22.505], [4.408, 10.289, 18.494], [2.528, 2.07, 20.208], [7.743, 1.876, 24.321], [0.965, 4.738, 19.13], [0.835, 0.588, 20.766], [2.768, 9.268, 16.829], [5.908, 8.96, 18.376], [0.742, 9.571, 24.259], [8.007, 4.565, 18.35], [7.743, 0.446, 22.788], [8.163, 3.216, 19.866], [2.675, 3.456, 18.723], [4.147, 4.862, 19.331], [2.493, 3.025, 23.897], [1.852, 9.311, 12.308], [2.091, 6.513, 12.412], [0.662, 3.032, 20.204], [2.482, 6.001, 18.806], [0.875, 10.502, 16.806], [9.23, 9.155, 14.027], [0.742, 9.586, 15.07], [7.994, 8.755, 15.889], [4.946, 6.312, 18.104], [8.027, 9.885, 17.761], [3.315, 6.461, 14.259], [9.488, 0.814, 15.642], [5.947, 3.936, 18.82], [7.583, 3.524, 16.688], [4.477, 0.608, 16.661], [9.672, 2.627, 12.533], [10.339, 9.113, 17.5], [1.693, 1.775, 16.095], [6.788, 6.948, 15.726], [8.007, 6.991, 13.666], [8.142, 2.112, 15.05], [10.421, 7.848, 12.529], [5.45, 2.58, 16.961]]}, "run_times": ["melt and quench of 2 cells with the learned potential PET-MAD, 64 runs (167 atoms): 3,577 to 6,317 s each on 4 vCPUs (AMD EPYC, Intel Xeon).", "r²SCAN relaxation in VASP, 128 runs (167 atoms): 1,064 to 16,756 s each on 16 vCPUs (AMD EPYC, Intel Xeon).", "HSE06 single point in VASP, 4 runs (167 atoms): 1,799 to 2,546 s each on 16 vCPUs (AMD EPYC)."]}